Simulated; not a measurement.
{"formula": "Cs2Mg2Te3", "space_group": "C2/m", "property": "Bader charges", "method": {"name": "r²SCAN+rVV10, with Bader's analysis of the density", "program": "our DFT code", "known_error": "In our tests on over 100 crystals, our DFT code's and VASP's mean charges of an element differed by 0.01 e in the median, and by about 0.3 e at most, in perchlorates, where our DFT code's match a calculation with all the electrons."}, "notes": ["Sites are numbered by element in the order of the structure's list, and are given only where an element's atoms differ by 0.05 e or more.", "A Bader charge is not an oxidation state: in a salt it's usually smaller, and in an alloy it also counts how the atoms share the space.", "Our own script averages the atoms' charges, and gives any maximum of the density on a bond between two like atoms of a non-metal or metalloid to those atoms.", "The values leave out spin–orbit coupling.", "The remaining notes are on the crystal's structure and ground state.", "The gap in r²SCAN+rVV10 is typically 20 to 30% too narrow, by our tests."], "structure": {"cell": {"a": 15.308, "b": 4.654, "c": 9.398, "beta": 123.26}, "sites": [["Cs", "4i", 0.4349, 0, 0.6495], ["Mg", "4i", 0.1951, 0, 0.0672], ["Te", "2a", 0, 0, 0], ["Te", "4i", 0.1881, 0, 0.7571]], "relaxed_in": "r²SCAN+rVV10", "starting_structure": "a calculated one from the Alexandria database"}, "values": {"mean_charges_e": {"Cs": 0.77, "Mg": 1.61, "Te": -1.59}, "charges_of_unlike_sites_e": {"Te1": -1.55, "Te2": -1.6}, "mean_basin_volumes_Å3": {"Cs": 41.2, "Mg": 7.5, "Te": 59.3}}, "ground_state": {"method": "r²SCAN+rVV10", "program": "our DFT code", "energy_above_hull_meV_per_atom": 37, "magnetic_order": "none"}, "run_times": {"this_property": ["Our DFT code, r²SCAN+rVV10 single point with Bader charges (7 atoms, 144 k-points): 17 s on 4 vCPUs (AMD EPYC)."]}}